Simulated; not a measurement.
{"formula": "GaTe", "space_group": "R-3m", "property": "refractive index and optical absorption", "method": {"name": "r²SCAN+rVV10 by independent particles, moved to HSE06's gap, without excitons, local fields, phonons or spin–orbit coupling", "program": "dft", "known_error": "In our tests on 54 crystals with direct gaps over 1.2 eV, it missed the refractive index measured below the gap by 3% on average, while Abbe numbers were about a quarter too high, and absorption near the edge was often only half the measured."}, "notes": ["Local fields would lower the index and the absorption most for light polarised perpendicular to its layers. In our tests on four layered semiconductors, that index less the one within the layers was 0.2 to 0.6 too high, so a large birefringence may be half the real one, and a small one many times too small or of the wrong sign. If p, d or f levels of Te form a band edge, spin–orbit coupling mixes them, which can shrink the spread between polarisations.", "Coordinates of k are in the reciprocal axes of the conventional cell."], "caution": "Some of these results are doubtful; see the notes after them.", "structure": {"cell": {"a": 4.083, "c": 25.264}, "sites": [["Ga", "6c", 0, 0, 0.0478], ["Te", "6c", 0, 0, 0.2361]], "relaxed_in": "r²SCAN+rVV10", "starting_structure": "a guess, made by putting other elements into another crystal's structure, and relaxing or resizing it with learned potentials"}, "values": {"refractive_index_at_long_wavelengths": 2.99, "electronic_permittivity": 8.95, "refractive_index_at_589_nm": 3.4, "refractive_index_at_589_nm_by_polarisation": {"across c": 3.43, "along c": 3.36}, "birefringence_at_long_wavelengths": 0.083, "birefringence_at_589_nm": 0.071, "abbe_number": null, "onset_of_direct_absorption_at_1_per_μm_eV": 1.76, "onset_above_band_gap_eV": 0.96, "onset_of_direct_absorption_at_10_per_μm_eV": 2.6, "direct_absorption_at_589_nm_per_μm": 1.4, "efficiency_of_an_ideal_solar_cell_0.5_μm_thick_by_direct_absorption_percent": 11.6}, "measured": ["Measured on GaTe (C2/m): electronic permittivity 6.2."], "ground_state": {"method": "r²SCAN+rVV10", "program": "dft", "energy_above_hull_meV_per_atom": 6, "magnetic_order": "none"}, "notes_on_the_results": {"notes": ["Every transition is moved up by 0.33 eV, which makes the least direct gap 1.24 eV, as in HSE06. The band gap in HSE06 is 0.80 eV, and without phonons nothing is absorbed between the two.", "The transition across r²SCAN+rVV10's least direct gap, at the zone-boundary point k = (0, 0, 1.5), is allowed: its Kane energy 2|p|²/m is 2.42 eV, as a mean over polarisations (0.00 across c and 7.3 along c).", "Direct absorption that is under 1 per μm, but can still matter in a thick piece, begins at the least direct gap of 1.24 eV.", "Some polarisation reaches 1 per μm at 1.29 eV, and at 2.39 eV all of them do, a spread of 1.11 eV. By axis, it is first reached at 2.39 eV across c and 1.29 eV along c.", "Up to 8 eV, the mean ε₂, smoothed, has a peak of 20 at 4.7 eV.", "Light of 589 nm lies above the direct gap, so the index there is the real part of a complex one, which we haven't tested and which can change fast with the wavelength. The mean index rises by 0.5853 from 656 to 486 nm, for an Abbe number of 4.1, which doesn't count, since the crystal absorbs at or near those wavelengths.", "Sunlight (AM1.5G) offers 54.6 mA/cm² above the band gap of 0.80 eV, of which a film 500 nm thick on a mirror, with no reflection at its front, absorbs 25.5 by direct transitions. With only the radiative loss of a perfect absorber with that gap, a film's efficiency would be 11.6%. With so indirect a gap a real film also absorbs with a phonon's help, as silicon does, and could be far more efficient.", "Spin–orbit coupling, which is left out, narrows the least direct gap by 0.10 eV, and may move the onsets by as much.", "The onsets share the error of HSE06's gap. In our tests on 27 semiconductors to which it gave under 1 eV, HSE06 missed the measured gap by 0.2 eV on average.", "The remaining notes are on the crystal's structure and ground state.", "The crystal lies 6 meV per atom above another structure of this formula, a measured one (COD 2107252) in space group C2/m.", "In r²SCAN+rVV10, a gap as narrow as this crystal's is often half the real one, or less."]}, "run_times": {"this_property": ["HSE06 single point with band energies (4 atoms, 196 k-points, bands at 1 k-point): 24 s on 16 vCPUs (AMD EPYC).", "r²SCAN+rVV10 single point with independent-particle optics, 2 runs (4 atoms, 338 k-points): 17 s (1 k-point for the optics, 8 empty bands) and 8.4 min (22 empty bands) on 4 vCPUs (AMD EPYC).", "Together these used 41 vCPU-minutes."]}}